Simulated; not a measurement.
{"material": "amorphous Nb₀.₈Hf₀.₂O₁.₇₅N₀.₄₄ on GaN", "family": "amorphous insulators on GaN and silicon carbide", "design": {"channel": "GaN", "host": "Nb", "guest": "Hf", "share": 0.2, "nitrogen": 0.2}, "what": "one periodic stack of amorphous Nb₀.₈Hf₀.₂O₁.₇₅N₀.₄₄ and GaN(0001), with two interfaces", "formula": "Ga120Hf7Nb27H18N137O65", "method": "Quenched from the melt with the learned potential PET-MAD, and partly relaxed in r²SCAN with the channel's inner planes held. The barriers use this stack's line-up, HSE06 edges for the channel, and dielectric-dependent PBE0 edges for the vibrating glass. The channel is two mirrored halves, whose backs are capped with hydrogen and face each other across a gap.", "check_against_measurements": {"summary": "Barriers for holes were compared with 18 photoemission values from three groups, mostly of simple oxides on GaN. A change of insulator within one group's values was 0.63 eV off, against 1.03 eV for predicting no change, but among the metal oxides alone it was hardly better than predicting no change. Barriers for electrons failed the same check (1.6 eV off, no better than no change), and oxynitrides, the interface's own dipole and the other properties are unchecked.", "properties": {"barrier for holes": {"bar": "missed, with an error in a change of 0.63 eV, where 0.5 was allowed and predicting no change gives 1.03", "least_change_taken_as_resolved": "0.65 eV"}}, "failed": {"barrier for electrons": "an error in a change of 1.63 eV, against a bar of 0.50 and 1.60 for predicting no change"}}, "known_limit": "Against 12 measured cases on GaN and SiC, ten of this method's conduction edges were within about 0.8 eV, as often high as low. MgO's was about 3 eV too low, and that of an oxide of Al and Ti 1.5 eV too high. So a change in the barrier for electrons between insulators was no better than predicting none.", "caveats": ["By our own rule, a cell is partly crystallised if its cations' strongest Bragg peak is over half a perfect crystal's. Glassy ones have 0.15 to 0.4 of it, and some lie between.", "The hybrid's gaps of these glasses can miss those of real films by about 2 eV either way. Silica's is 9.9 eV against a measured 8.9 (Afanas'ev and Stesmans, 2000), and MgO's barriers on GaN are 2.3 eV for holes and 0.1 for electrons, against a measured 1.2 and 2.8 (Supardan and colleagues, 2019)."], "quench_ps": 13.8, "partly_crystallised": false, "strongest_bragg_peak_of_the_cations": 0.275, "barriers_ev": {"electrons": 1.177, "holes": -0.537}, "r2scan_gap_at_one_k_point_ev": 1.43, "largest_force_left_ev_angstrom": 0.149, "structure_from_learned_potential": {"lattice_angstrom": [[9.567, 5.524, 0.0], [-9.567, 5.524, 0.0], [0.0, 0.0, 48.149]], "sites_fractional": [["Ga", 0.9968, 0.5009, 0.5784], ["Ga", 0.1673, 0.8375, 0.5822], ["Ga", 0.999, 0.9977, 0.5842], ["Ga", 0.1685, 0.34, 0.5838], ["Ga", 0.3361, 0.6688, 0.5815], ["Ga", 0.3335, 0.1695, 0.5764], ["Ga", 0.4982, 0.5044, 0.5837], ["Ga", 0.6687, 0.8355, 0.5839], ["Ga", 0.5063, 0.0095, 0.5856], ["Ga", 0.6705, 0.339, 0.5826], ["Ga", 0.8305, 0.669, 0.5813], ["Ga", 0.836, 0.1712, 0.5827], ["N", 0.1686, 0.6708, 0.5686], ["N", 0.3376, 0.0037, 0.5699], ["N", 0.1647, 0.1678, 0.5704], ["N", 0.3337, 0.5024, 0.5684], ["N", 0.5025, 0.8412, 0.5711], ["N", 0.5014, 0.3371, 0.5702], ["N", 0.6638, 0.6685, 0.5685], ["N", 0.8364, 0.0037, 0.5707], ["N", 0.6691, 0.1712, 0.5694], ["N", 0.8309, 0.5029, 0.5676], ["N", 0.0006, 0.8351, 0.569], ["N", 0.0011, 0.3346, 0.5689], ["Ga", 0.1676, 0.6675, 0.5283], ["Ga", 0.3345, 0.9989, 0.5284], ["Ga", 0.1644, 0.1666, 0.5286], ["Ga", 0.3336, 0.5002, 0.5286], ["Ga", 0.5011, 0.8349, 0.5296], ["Ga", 0.5022, 0.336, 0.5284], ["Ga", 0.666, 0.6671, 0.5287], ["Ga", 0.8335, 0.0, 0.5294], ["Ga", 0.6669, 0.167, 0.5291], ["Ga", 0.8325, 0.5005, 0.5278], ["Ga", 0.9998, 0.8334, 0.5287], ["Ga", 0.0001, 0.3327, 0.5284], ["N", 0.0, 0.5, 0.5155], ["N", 0.1667, 0.8333, 0.5155], ["N", 0.0, 0.0, 0.5155], ["N", 0.1667, 0.3333, 0.5155], ["N", 0.3333, 0.6667, 0.5155], ["N", 0.3333, 0.1667, 0.5155], ["N", 0.5, 0.5, 0.5155], ["N", 0.6667, 0.8333, 0.5155], ["N", 0.5, 0.0, 0.5155], ["N", 0.6667, 0.3333, 0.5155], ["N", 0.8333, 0.6667, 0.5155], ["N", 0.8333, 0.1667, 0.5155], ["Ga", 0.0, 0.5, 0.4748], ["Ga", 0.1667, 0.8333, 0.4748], ["Ga", 0.0, 0.0, 0.4748], ["Ga", 0.1667, 0.3333, 0.4748], ["Ga", 0.3333, 0.6667, 0.4748], ["Ga", 0.3333, 0.1667, 0.4748], ["Ga", 0.5, 0.5, 0.4748], ["Ga", 0.6667, 0.8333, 0.4748], ["Ga", 0.5, 0.0, 0.4748], ["Ga", 0.6667, 0.3333, 0.4748], ["Ga", 0.8333, 0.6667, 0.4748], ["Ga", 0.8333, 0.1667, 0.4748], ["N", 0.1667, 0.6667, 0.4616], ["N", 0.3333, 1.0, 0.4616], ["N", 0.1667, 0.1667, 0.4616], ["N", 0.3333, 0.5, 0.4616], ["N", 0.5, 0.8333, 0.4616], ["N", 0.5, 0.3333, 0.4616], ["N", 0.6667, 0.6667, 0.4616], ["N", 0.8333, 1.0, 0.4616], ["N", 0.6667, 0.1667, 0.4616], ["N", 0.8333, 0.5, 0.4616], ["N", 0.0, 0.8333, 0.4616], ["N", 1.0, 0.3333, 0.4616], ["Ga", 0.1667, 0.6667, 0.4209], ["Ga", 0.3333, 1.0, 0.4209], ["Ga", 0.1667, 0.1667, 0.4209], ["Ga", 0.3333, 0.5, 0.4209], ["Ga", 0.5, 0.8333, 0.4209], ["Ga", 0.5, 0.3333, 0.4209], ["Ga", 0.6667, 0.6667, 0.4209], ["Ga", 0.8333, 1.0, 0.4209], ["Ga", 0.6667, 0.1667, 0.4209], ["Ga", 0.8333, 0.5, 0.4209], ["Ga", 0.0, 0.8333, 0.4209], ["Ga", 1.0, 0.3333, 0.4209], ["N", 0.0, 0.5, 0.4076], ["N", 0.1667, 0.8333, 0.4076], ["N", 0.0, 0.0, 0.4076], ["N", 0.1667, 0.3333, 0.4076], ["N", 0.3333, 0.6667, 0.4076], ["N", 0.3333, 0.1667, 0.4076], ["N", 0.5, 0.5, 0.4076], ["N", 0.6667, 0.8333, 0.4076], ["N", 0.5, 0.0, 0.4076], ["N", 0.6667, 0.3333, 0.4076], ["N", 0.8333, 0.6667, 0.4076], ["N", 0.8333, 0.1667, 0.4076], ["Ga", 0.0, 0.5, 0.367], ["Ga", 0.1667, 0.8333, 0.367], ["Ga", 0.0, 0.0, 0.367], ["Ga", 0.1667, 0.3333, 0.367], ["Ga", 0.3333, 0.6667, 0.367], ["Ga", 0.3333, 0.1667, 0.367], ["Ga", 0.5, 0.5, 0.367], ["Ga", 0.6667, 0.8333, 0.367], ["Ga", 0.5, 0.0, 0.367], ["Ga", 0.6667, 0.3333, 0.367], ["Ga", 0.8333, 0.6667, 0.367], ["Ga", 0.8333, 0.1667, 0.367], ["N", 0.1667, 0.6667, 0.3537], ["N", 0.3333, 1.0, 0.3537], ["N", 0.1667, 0.1667, 0.3537], ["N", 0.3333, 0.5, 0.3537], ["N", 0.5, 0.8333, 0.3537], ["N", 0.5, 0.3333, 0.3537], ["N", 0.6667, 0.6667, 0.3537], ["N", 0.8333, 1.0, 0.3537], ["N", 0.6667, 0.1667, 0.3537], ["N", 0.8333, 0.5, 0.3537], ["N", 0.0, 0.8333, 0.3537], ["N", 1.0, 0.3333, 0.3537], ["H", 0.3333, 1.0, 0.3325], ["H", 0.1667, 0.1667, 0.3325], ["H", 0.3333, 0.5, 0.3325], ["H", 0.5, 0.8333, 0.3325], ["H", 0.6667, 0.6667, 0.3325], ["H", 0.6667, 0.1667, 0.3325], ["H", 0.8333, 0.5, 0.3325], ["H", 0.0, 0.8333, 0.3325], ["H", 1.0, 0.3333, 0.3325], ["Ga", 0.003, 0.5004, 0.9989], ["Ga", 0.1692, 0.8346, 0.0009], ["Ga", 0.0039, 0.0033, 0.0025], ["Ga", 0.1703, 0.3352, 0.0016], ["Ga", 0.337, 0.6674, 0.0011], ["Ga", 0.3359, 0.168, 0.0008], ["Ga", 0.5012, 0.5002, 0.0006], ["Ga", 0.6675, 0.8368, 0.0002], ["Ga", 0.5001, 0.9991, 0.0005], ["Ga", 0.6667, 0.3342, 0.0011], ["Ga", 0.8346, 0.6678, 0.0006], ["Ga", 0.836, 0.1674, 0.0002], ["N", 0.1681, 0.6665, 0.0126], ["N", 0.3351, 0.0013, 0.0139], ["N", 0.171, 0.1696, 0.0148], ["N", 0.3358, 0.5013, 0.0141], ["N", 0.5012, 0.8346, 0.014], ["N", 0.5011, 0.3346, 0.0142], ["N", 0.6683, 0.6694, 0.0126], ["N", 0.8349, 0.001, 0.0134], ["N", 0.6682, 0.1669, 0.0126], ["N", 0.8367, 0.5011, 0.0124], ["N", 0.0013, 0.8335, 0.0132], ["N", 0.002, 0.3348, 0.0129], ["Ga", 0.1668, 0.6664, 0.0538], ["Ga", 0.3338, 0.0004, 0.0542], ["Ga", 0.1679, 0.1675, 0.0547], ["Ga", 0.3339, 0.5002, 0.0544], ["Ga", 0.5002, 0.8335, 0.0543], ["Ga", 0.4998, 0.3334, 0.0544], ["Ga", 0.6667, 0.6671, 0.0538], ["Ga", 0.8332, 0.0001, 0.0542], ["Ga", 0.6668, 0.1665, 0.0538], ["Ga", 0.8342, 0.5001, 0.0537], ["Ga", 0.0003, 0.8332, 0.0542], ["Ga", 0.0003, 0.3338, 0.0539], ["N", 0.0, 0.5, 0.0672], ["N", 0.1667, 0.8333, 0.0672], ["N", 0.0, 0.0, 0.0672], ["N", 0.1667, 0.3333, 0.0672], ["N", 0.3333, 0.6667, 0.0672], ["N", 0.3333, 0.1667, 0.0672], ["N", 0.5, 0.5, 0.0672], ["N", 0.6667, 0.8333, 0.0672], ["N", 0.5, 0.0, 0.0672], ["N", 0.6667, 0.3333, 0.0672], ["N", 0.8333, 0.6667, 0.0672], ["N", 0.8333, 0.1667, 0.0672], ["Ga", 0.0, 0.5, 0.1079], ["Ga", 0.1667, 0.8333, 0.1079], ["Ga", 0.0, 0.0, 0.1079], ["Ga", 0.1667, 0.3333, 0.1079], ["Ga", 0.3333, 0.6667, 0.1079], ["Ga", 0.3333, 0.1667, 0.1079], ["Ga", 0.5, 0.5, 0.1079], ["Ga", 0.6667, 0.8333, 0.1079], ["Ga", 0.5, 0.0, 0.1079], ["Ga", 0.6667, 0.3333, 0.1079], ["Ga", 0.8333, 0.6667, 0.1079], ["Ga", 0.8333, 0.1667, 0.1079], ["N", 0.1667, 0.6667, 0.1212], ["N", 0.3333, 1.0, 0.1212], ["N", 0.1667, 0.1667, 0.1212], ["N", 0.3333, 0.5, 0.1212], ["N", 0.5, 0.8333, 0.1212], ["N", 0.5, 0.3333, 0.1212], ["N", 0.6667, 0.6667, 0.1212], ["N", 0.8333, 1.0, 0.1212], ["N", 0.6667, 0.1667, 0.1212], ["N", 0.8333, 0.5, 0.1212], ["N", 0.0, 0.8333, 0.1212], ["N", 1.0, 0.3333, 0.1212], ["Ga", 0.1667, 0.6667, 0.1618], ["Ga", 0.3333, 1.0, 0.1618], ["Ga", 0.1667, 0.1667, 0.1618], ["Ga", 0.3333, 0.5, 0.1618], ["Ga", 0.5, 0.8333, 0.1618], ["Ga", 0.5, 0.3333, 0.1618], ["Ga", 0.6667, 0.6667, 0.1618], ["Ga", 0.8333, 1.0, 0.1618], ["Ga", 0.6667, 0.1667, 0.1618], ["Ga", 0.8333, 0.5, 0.1618], ["Ga", 0.0, 0.8333, 0.1618], ["Ga", 1.0, 0.3333, 0.1618], ["N", 0.0, 0.5, 0.1751], ["N", 0.1667, 0.8333, 0.1751], ["N", 0.0, 0.0, 0.1751], ["N", 0.1667, 0.3333, 0.1751], ["N", 0.3333, 0.6667, 0.1751], ["N", 0.3333, 0.1667, 0.1751], ["N", 0.5, 0.5, 0.1751], ["N", 0.6667, 0.8333, 0.1751], ["N", 0.5, 0.0, 0.1751], ["N", 0.6667, 0.3333, 0.1751], ["N", 0.8333, 0.6667, 0.1751], ["N", 0.8333, 0.1667, 0.1751], ["Ga", 0.0, 0.5, 0.2158], ["Ga", 0.1667, 0.8333, 0.2158], ["Ga", 0.0, 0.0, 0.2158], ["Ga", 0.1667, 0.3333, 0.2158], ["Ga", 0.3333, 0.6667, 0.2158], ["Ga", 0.3333, 0.1667, 0.2158], ["Ga", 0.5, 0.5, 0.2158], ["Ga", 0.6667, 0.8333, 0.2158], ["Ga", 0.5, 0.0, 0.2158], ["Ga", 0.6667, 0.3333, 0.2158], ["Ga", 0.8333, 0.6667, 0.2158], ["Ga", 0.8333, 0.1667, 0.2158], ["N", 0.1667, 0.6667, 0.2291], ["N", 0.3333, 1.0, 0.2291], ["N", 0.1667, 0.1667, 0.2291], ["N", 0.3333, 0.5, 0.2291], ["N", 0.5, 0.8333, 0.2291], ["N", 0.5, 0.3333, 0.2291], ["N", 0.6667, 0.6667, 0.2291], ["N", 0.8333, 1.0, 0.2291], ["N", 0.6667, 0.1667, 0.2291], ["N", 0.8333, 0.5, 0.2291], ["N", 0.0, 0.8333, 0.2291], ["N", 1.0, 0.3333, 0.2291], ["H", 0.3333, 1.0, 0.2502], ["H", 0.1667, 0.1667, 0.2502], ["H", 0.3333, 0.5, 0.2502], ["H", 0.5, 0.8333, 0.2502], ["H", 0.6667, 0.6667, 0.2502], ["H", 0.6667, 0.1667, 0.2502], ["H", 0.8333, 0.5, 0.2502], ["H", 0.0, 0.8333, 0.2502], ["H", 1.0, 0.3333, 0.2502], ["Nb", 0.7969, 0.2484, 0.7077], ["O", 0.6792, 0.8263, 0.6216], ["O", 0.6146, 0.5666, 0.7873], ["O", 0.8928, 0.6029, 0.7143], ["Nb", 0.9459, 0.069, 0.8359], ["O", 0.4461, 0.2566, 0.7605], ["O", 0.2454, 0.146, 0.7215], ["Nb", 0.2569, 0.4473, 0.7832], ["Nb", 0.9434, 0.7996, 0.7205], ["O", 0.9876, 0.3915, 0.7096], ["O", 0.0387, 0.0431, 0.9651], ["O", 0.9035, 0.4842, 0.8467], ["O", 0.695, 0.3558, 0.6209], ["O", 0.2622, 0.3459, 0.6766], ["O", 0.1871, 0.8494, 0.9622], ["N", 0.2065, 0.5415, 0.8105], ["Nb", 0.0512, 0.5804, 0.697], ["O", 0.549, 0.8278, 0.7399], ["O", 0.2624, 0.0261, 0.7959], ["O", 0.8467, 0.1734, 0.9617], ["O", 0.3494, 0.3483, 0.9213], ["O", 0.8071, 0.656, 0.619], ["O", 0.4918, 0.651, 0.667], ["N", 0.7142, 0.5781, 0.6694], ["O", 0.8105, 0.1501, 0.7375], ["O", 0.4982, 0.6913, 0.9172], ["Nb", 0.3089, 0.213, 0.6867], ["O", 0.4789, 0.9764, 0.9619], ["Nb", 0.5149, 0.3491, 0.7924], ["O", 0.5871, 0.5286, 0.7265], ["O", 0.6564, 0.8638, 0.9622], ["O", 0.9605, 0.0734, 0.798], ["O", 0.0143, 0.5027, 0.9599], ["Nb", 0.6992, 0.1957, 0.6431], ["Nb", 0.347, 0.9879, 0.8271], ["O", 0.2072, 0.501, 0.9182], ["Nb", 0.0755, 0.9002, 0.6491], ["O", 0.6554, 0.4882, 0.9154], ["Nb", 0.6554, 0.4498, 0.7028], ["O", 0.4933, 0.489, 0.9619], ["O", 0.7003, 0.3229, 0.7247], ["Hf", 0.5242, 0.0691, 0.8811], ["N", 0.4847, 0.5144, 0.6224], ["Hf", 0.6014, 0.6883, 0.7535], ["N", 0.6542, 0.5237, 0.8439], ["N", 0.492, 0.933, 0.8491], ["O", 0.4851, 0.1686, 0.9171], ["Hf", 0.282, 0.051, 0.755], ["O", 0.6138, 0.7901, 0.7907], ["O", 0.6603, 0.2473, 0.8652], ["Hf", 0.0447, 0.4243, 0.8381], ["Hf", 0.3088, 0.493, 0.6476], ["Nb", 0.7164, 0.3925, 0.8373], ["N", 0.9025, 0.3332, 0.9095], ["Nb", 0.8225, 0.645, 0.9245], ["O", 0.8303, 0.1888, 0.6214], ["Nb", 0.0399, 0.5047, 0.9221], ["O", 0.0364, 0.9891, 0.8584], ["O", 0.1836, 0.7004, 0.7173], ["N", 0.0105, 0.128, 0.9125], ["N", 0.3383, 0.1643, 0.9603], ["O", 0.1003, 0.312, 0.7646], ["Hf", 0.8969, 0.1897, 0.7767], ["O", 0.5383, 0.0658, 0.6231], ["Nb", 0.8501, 0.1562, 0.924], ["Nb", 0.5197, 0.9313, 0.7666], ["O", 0.4278, 0.0073, 0.7465], ["Nb", 0.637, 0.6611, 0.8234], ["O", 0.9775, 0.6366, 0.9119], ["O", 0.3805, 0.8915, 0.9138], ["O", 0.7139, 0.4041, 0.798], ["O", 0.8359, 0.6733, 0.9617], ["N", 0.4183, 0.8613, 0.8007], ["Nb", 0.5384, 0.8702, 0.9356], ["O", 0.6414, 0.3378, 0.9631], ["N", 0.5003, 0.2976, 0.6855], ["O", 0.3626, 0.6591, 0.9629], ["O", 0.7815, 0.066, 0.8456], ["O", 0.9181, 0.3174, 0.8055], ["N", 0.1778, 0.0126, 0.9163], ["O", 0.8478, 0.8067, 0.9069], ["O", 0.1789, 0.5672, 0.6665], ["O", 0.9865, 0.5216, 0.6168], ["O", 0.2407, 0.0578, 0.6605], ["Nb", 0.3723, 0.5321, 0.9369], ["O", 0.3602, 0.0647, 0.8632], ["Nb", 0.1746, 0.1775, 0.9427], ["O", 0.7021, 0.1121, 0.678], ["N", 0.6819, 0.0552, 0.7899], ["Nb", 0.5123, 0.3247, 0.9373], ["O", 0.0976, 0.8882, 0.744], ["O", 0.3099, 0.6548, 0.62], ["N", 0.1794, 0.8409, 0.6216], ["O", 0.3832, 0.563, 0.7581], ["O", 0.0087, 0.9705, 0.6222], ["Hf", 0.3145, 0.7063, 0.8382], ["Nb", 0.8236, 0.5265, 0.647], ["O", 0.1781, 0.5734, 0.8652], ["Nb", 0.0176, 0.9745, 0.8967], ["N", 0.7986, 0.3761, 0.6705], ["Nb", 0.6237, 0.9254, 0.8209], ["O", 0.2065, 0.8137, 0.8365], ["O", 0.4963, 0.2224, 0.8199], ["O", 0.7779, 0.8447, 0.8321], ["N", 0.8031, 0.8019, 0.7375], ["O", 0.1937, 0.3391, 0.9628], ["N", 0.6642, 0.0177, 0.9115], ["N", 0.0186, 0.6811, 0.6622], ["O", 0.356, 0.3739, 0.8027], ["Nb", 0.3128, 0.9817, 0.9383], ["O", 0.0601, 0.2522, 0.8473], ["Nb", 0.1464, 0.662, 0.6343], ["Nb", 0.625, 0.6624, 0.6429], ["O", 0.1789, 0.3555, 0.6207], ["O", 0.4934, 0.6865, 0.8383], ["O", 0.9787, 0.8871, 0.683]]}, "structure_after_r2scan": {"lattice_angstrom": [[9.567, 5.524, 0.0], [-9.567, 5.524, 0.0], [0.0, 0.0, 48.149]], "sites_fractional": [["Ga", 0.9948, 0.4999, 0.5795], ["Ga", 0.1632, 0.8346, 0.5829], ["Ga", 0.9961, 0.9971, 0.5836], ["Ga", 0.1661, 0.3386, 0.5842], ["Ga", 0.3312, 0.6664, 0.5829], ["Ga", 0.3314, 0.1682, 0.5771], ["Ga", 0.4953, 0.5033, 0.5846], ["Ga", 0.6661, 0.8336, 0.5846], ["Ga", 0.5028, 0.0074, 0.5855], ["Ga", 0.668, 0.337, 0.5828], ["Ga", 0.8305, 0.67, 0.5831], ["Ga", 0.8327, 0.1696, 0.5835], ["N", 0.1656, 0.6686, 0.5688], ["N", 0.3341, 0.0016, 0.5701], ["N", 0.1632, 0.1675, 0.5703], ["N", 0.3315, 0.5019, 0.5689], ["N", 0.499, 0.8381, 0.5715], ["N", 0.4993, 0.3362, 0.5703], ["N", 0.6631, 0.6671, 0.5694], ["N", 0.8322, 0.0024, 0.5706], ["N", 0.6667, 0.17, 0.5695], ["N", 0.8291, 0.503, 0.5684], ["N", 0.9981, 0.8342, 0.5688], ["N", 0.998, 0.3333, 0.5693], ["Ga", 0.1672, 0.6672, 0.5287], ["Ga", 0.3339, 0.9986, 0.5287], ["Ga", 0.1643, 0.1668, 0.5288], ["Ga", 0.3333, 0.5005, 0.5291], ["Ga", 0.5002, 0.8341, 0.5301], ["Ga", 0.5018, 0.3359, 0.5288], ["Ga", 0.6662, 0.6669, 0.5294], ["Ga", 0.8326, 1.0, 0.5296], ["Ga", 0.6668, 0.1668, 0.5292], ["Ga", 0.8324, 0.501, 0.5285], ["Ga", 0.9993, 0.8329, 0.5289], ["Ga", 0.9997, 0.3326, 0.5289], ["N", 0.0, 0.5, 0.5155], ["N", 0.1667, 0.8333, 0.5155], ["N", 0.0, 0.0, 0.5155], ["N", 0.1667, 0.3333, 0.5155], ["N", 0.3333, 0.6667, 0.5155], ["N", 0.3333, 0.1667, 0.5155], ["N", 0.5, 0.5, 0.5155], ["N", 0.6667, 0.8333, 0.5155], ["N", 0.5, 0.0, 0.5155], ["N", 0.6667, 0.3333, 0.5155], ["N", 0.8333, 0.6667, 0.5155], ["N", 0.8333, 0.1667, 0.5155], ["Ga", 0.0, 0.5, 0.4748], ["Ga", 0.1667, 0.8333, 0.4748], ["Ga", 0.0, 0.0, 0.4748], ["Ga", 0.1667, 0.3333, 0.4748], ["Ga", 0.3333, 0.6667, 0.4748], ["Ga", 0.3333, 0.1667, 0.4748], ["Ga", 0.5, 0.5, 0.4748], ["Ga", 0.6667, 0.8333, 0.4748], ["Ga", 0.5, 0.0, 0.4748], ["Ga", 0.6667, 0.3333, 0.4748], ["Ga", 0.8333, 0.6667, 0.4748], ["Ga", 0.8333, 0.1667, 0.4748], ["N", 0.1667, 0.6667, 0.4616], ["N", 0.3333, 1.0, 0.4616], ["N", 0.1667, 0.1667, 0.4616], ["N", 0.3333, 0.5, 0.4616], ["N", 0.5, 0.8333, 0.4616], ["N", 0.5, 0.3333, 0.4616], ["N", 0.6667, 0.6667, 0.4616], ["N", 0.8333, 1.0, 0.4616], ["N", 0.6667, 0.1667, 0.4616], ["N", 0.8333, 0.5, 0.4616], ["N", 0.0, 0.8333, 0.4616], ["N", 1.0, 0.3333, 0.4616], ["Ga", 0.1667, 0.6667, 0.4209], ["Ga", 0.3333, 1.0, 0.4209], ["Ga", 0.1667, 0.1667, 0.4209], ["Ga", 0.3333, 0.5, 0.4209], ["Ga", 0.5, 0.8333, 0.4209], ["Ga", 0.5, 0.3333, 0.4209], ["Ga", 0.6667, 0.6667, 0.4209], ["Ga", 0.8333, 1.0, 0.4209], ["Ga", 0.6667, 0.1667, 0.4209], ["Ga", 0.8333, 0.5, 0.4209], ["Ga", 0.0, 0.8333, 0.4209], ["Ga", 1.0, 0.3333, 0.4209], ["N", 0.0, 0.5, 0.4076], ["N", 0.1667, 0.8333, 0.4076], ["N", 0.0, 0.0, 0.4076], ["N", 0.1667, 0.3333, 0.4076], ["N", 0.3333, 0.6667, 0.4076], ["N", 0.3333, 0.1667, 0.4076], ["N", 0.5, 0.5, 0.4076], ["N", 0.6667, 0.8333, 0.4076], ["N", 0.5, 0.0, 0.4076], ["N", 0.6667, 0.3333, 0.4076], ["N", 0.8333, 0.6667, 0.4076], ["N", 0.8333, 0.1667, 0.4076], ["Ga", 0.0, 0.5, 0.367], ["Ga", 0.1667, 0.8333, 0.367], ["Ga", 0.0, 0.0, 0.367], ["Ga", 0.1667, 0.3333, 0.367], ["Ga", 0.3333, 0.6667, 0.367], ["Ga", 0.3333, 0.1667, 0.367], ["Ga", 0.5, 0.5, 0.367], ["Ga", 0.6667, 0.8333, 0.367], ["Ga", 0.5, 0.0, 0.367], ["Ga", 0.6667, 0.3333, 0.367], ["Ga", 0.8333, 0.6667, 0.367], ["Ga", 0.8333, 0.1667, 0.367], ["N", 0.1667, 0.6667, 0.3537], ["N", 0.3333, 1.0, 0.3537], ["N", 0.1667, 0.1667, 0.3537], ["N", 0.3333, 0.5, 0.3537], ["N", 0.5, 0.8333, 0.3537], ["N", 0.5, 0.3333, 0.3537], ["N", 0.6667, 0.6667, 0.3537], ["N", 0.8333, 1.0, 0.3537], ["N", 0.6667, 0.1667, 0.3537], ["N", 0.8333, 0.5, 0.3537], ["N", 0.0, 0.8333, 0.3537], ["N", 1.0, 0.3333, 0.3537], ["H", 0.3333, 1.0, 0.3325], ["H", 0.1667, 0.1667, 0.3325], ["H", 0.3333, 0.5, 0.3325], ["H", 0.5, 0.8333, 0.3325], ["H", 0.6667, 0.6667, 0.3325], ["H", 0.6667, 0.1667, 0.3325], ["H", 0.8333, 0.5, 0.3325], ["H", 0.0, 0.8333, 0.3325], ["H", 1.0, 0.3333, 0.3325], ["Ga", 0.0045, 0.4978, 0.9941], ["Ga", 0.168, 0.8309, 0.0009], ["Ga", 0.0037, 0.0008, 0.0023], ["Ga", 0.17, 0.3314, 0.0013], ["Ga", 0.3358, 0.6635, 0.0008], ["Ga", 0.3349, 0.1639, 0.0002], ["Ga", 0.5007, 0.4962, 0.0002], ["Ga", 0.6667, 0.8337, 0.9999], ["Ga", 0.499, 0.9953, 1.0], ["Ga", 0.6665, 0.3311, 0.0003], ["Ga", 0.8345, 0.664, 0.0003], ["Ga", 0.8355, 0.1653, 0.9992], ["N", 0.1659, 0.6615, 0.0119], ["N", 0.3346, 0.9978, 0.0139], ["N", 0.1712, 0.1667, 0.0149], ["N", 0.3359, 0.498, 0.0142], ["N", 0.5003, 0.8311, 0.014], ["N", 0.5009, 0.331, 0.014], ["N", 0.668, 0.6663, 0.0125], ["N", 0.8345, 0.9992, 0.0132], ["N", 0.6676, 0.1636, 0.0124], ["N", 0.8384, 0.4974, 0.0115], ["N", 0.0005, 0.8308, 0.0133], ["N", 0.002, 0.3339, 0.0118], ["Ga", 0.1658, 0.6648, 0.0531], ["Ga", 0.3338, 0.0002, 0.054], ["Ga", 0.1681, 0.1674, 0.0546], ["Ga", 0.3339, 0.4998, 0.0542], ["Ga", 0.4999, 0.8332, 0.0541], ["Ga", 0.4997, 0.3329, 0.054], ["Ga", 0.6666, 0.6668, 0.0535], ["Ga", 0.8331, 0.0001, 0.0539], ["Ga", 0.6666, 0.166, 0.0534], ["Ga", 0.835, 0.4994, 0.0529], ["Ga", 0.0001, 0.8329, 0.054], ["Ga", 0.0002, 0.3344, 0.0529], ["N", 0.0, 0.5, 0.0672], ["N", 0.1667, 0.8333, 0.0672], ["N", 0.0, 0.0, 0.0672], ["N", 0.1667, 0.3333, 0.0672], ["N", 0.3333, 0.6667, 0.0672], ["N", 0.3333, 0.1667, 0.0672], ["N", 0.5, 0.5, 0.0672], ["N", 0.6667, 0.8333, 0.0672], ["N", 0.5, 0.0, 0.0672], ["N", 0.6667, 0.3333, 0.0672], ["N", 0.8333, 0.6667, 0.0672], ["N", 0.8333, 0.1667, 0.0672], ["Ga", 0.0, 0.5, 0.1079], ["Ga", 0.1667, 0.8333, 0.1079], ["Ga", 0.0, 0.0, 0.1079], ["Ga", 0.1667, 0.3333, 0.1079], ["Ga", 0.3333, 0.6667, 0.1079], ["Ga", 0.3333, 0.1667, 0.1079], ["Ga", 0.5, 0.5, 0.1079], ["Ga", 0.6667, 0.8333, 0.1079], ["Ga", 0.5, 0.0, 0.1079], ["Ga", 0.6667, 0.3333, 0.1079], ["Ga", 0.8333, 0.6667, 0.1079], ["Ga", 0.8333, 0.1667, 0.1079], ["N", 0.1667, 0.6667, 0.1212], ["N", 0.3333, 1.0, 0.1212], ["N", 0.1667, 0.1667, 0.1212], ["N", 0.3333, 0.5, 0.1212], ["N", 0.5, 0.8333, 0.1212], ["N", 0.5, 0.3333, 0.1212], ["N", 0.6667, 0.6667, 0.1212], ["N", 0.8333, 1.0, 0.1212], ["N", 0.6667, 0.1667, 0.1212], ["N", 0.8333, 0.5, 0.1212], ["N", 0.0, 0.8333, 0.1212], ["N", 1.0, 0.3333, 0.1212], ["Ga", 0.1667, 0.6667, 0.1618], ["Ga", 0.3333, 1.0, 0.1618], ["Ga", 0.1667, 0.1667, 0.1618], ["Ga", 0.3333, 0.5, 0.1618], ["Ga", 0.5, 0.8333, 0.1618], ["Ga", 0.5, 0.3333, 0.1618], ["Ga", 0.6667, 0.6667, 0.1618], ["Ga", 0.8333, 1.0, 0.1618], ["Ga", 0.6667, 0.1667, 0.1618], ["Ga", 0.8333, 0.5, 0.1618], ["Ga", 0.0, 0.8333, 0.1618], ["Ga", 1.0, 0.3333, 0.1618], ["N", 0.0, 0.5, 0.1751], ["N", 0.1667, 0.8333, 0.1751], ["N", 0.0, 0.0, 0.1751], ["N", 0.1667, 0.3333, 0.1751], ["N", 0.3333, 0.6667, 0.1751], ["N", 0.3333, 0.1667, 0.1751], ["N", 0.5, 0.5, 0.1751], ["N", 0.6667, 0.8333, 0.1751], ["N", 0.5, 0.0, 0.1751], ["N", 0.6667, 0.3333, 0.1751], ["N", 0.8333, 0.6667, 0.1751], ["N", 0.8333, 0.1667, 0.1751], ["Ga", 0.0, 0.5, 0.2158], ["Ga", 0.1667, 0.8333, 0.2158], ["Ga", 0.0, 0.0, 0.2158], ["Ga", 0.1667, 0.3333, 0.2158], ["Ga", 0.3333, 0.6667, 0.2158], ["Ga", 0.3333, 0.1667, 0.2158], ["Ga", 0.5, 0.5, 0.2158], ["Ga", 0.6667, 0.8333, 0.2158], ["Ga", 0.5, 0.0, 0.2158], ["Ga", 0.6667, 0.3333, 0.2158], ["Ga", 0.8333, 0.6667, 0.2158], ["Ga", 0.8333, 0.1667, 0.2158], ["N", 0.1667, 0.6667, 0.2291], ["N", 0.3333, 1.0, 0.2291], ["N", 0.1667, 0.1667, 0.2291], ["N", 0.3333, 0.5, 0.2291], ["N", 0.5, 0.8333, 0.2291], ["N", 0.5, 0.3333, 0.2291], ["N", 0.6667, 0.6667, 0.2291], ["N", 0.8333, 1.0, 0.2291], ["N", 0.6667, 0.1667, 0.2291], ["N", 0.8333, 0.5, 0.2291], ["N", 0.0, 0.8333, 0.2291], ["N", 1.0, 0.3333, 0.2291], ["H", 0.3333, 1.0, 0.2502], ["H", 0.1667, 0.1667, 0.2502], ["H", 0.3333, 0.5, 0.2502], ["H", 0.5, 0.8333, 0.2502], ["H", 0.6667, 0.6667, 0.2502], ["H", 0.6667, 0.1667, 0.2502], ["H", 0.8333, 0.5, 0.2502], ["H", 0.0, 0.8333, 0.2502], ["H", 1.0, 0.3333, 0.2502], ["Nb", 0.7794, 0.2341, 0.7092], ["O", 0.6692, 0.8188, 0.6221], ["O", 0.5761, 0.5232, 0.7823], ["O", 0.8614, 0.5774, 0.7139], ["Nb", 0.8841, 0.0024, 0.8357], ["O", 0.3298, 0.2127, 0.7684], ["O", 0.2405, 0.111, 0.7194], ["Nb", 0.2119, 0.4051, 0.7896], ["Nb", 0.8901, 0.7678, 0.7176], ["O", 0.9678, 0.3785, 0.7127], ["O", 0.0392, 0.039, 0.9653], ["O", 0.8642, 0.4596, 0.8463], ["O", 0.6863, 0.3496, 0.6213], ["O", 0.257, 0.33, 0.6767], ["O", 0.1814, 0.8414, 0.9627], ["N", 0.1463, 0.4891, 0.8173], ["Nb", 0.0306, 0.5657, 0.6984], ["O", 0.4831, 0.7756, 0.7403], ["O", 0.1938, 0.9564, 0.7981], ["O", 0.8429, 0.1689, 0.9608], ["O", 0.3464, 0.3324, 0.9215], ["O", 0.8216, 0.6696, 0.6212], ["O", 0.478, 0.6436, 0.6681], ["N", 0.6933, 0.5591, 0.6692], ["O", 0.7839, 0.1365, 0.7405], ["O", 0.4915, 0.6806, 0.9173], ["Nb", 0.2962, 0.1886, 0.6854], ["O", 0.4744, 0.9674, 0.9619], ["Nb", 0.4672, 0.3058, 0.7946], ["O", 0.5211, 0.47, 0.7233], ["O", 0.6515, 0.855, 0.9621], ["O", 0.8908, 0.0166, 0.7981], ["O", 0.0175, 0.4964, 0.9551], ["Nb", 0.6859, 0.1852, 0.6439], ["Nb", 0.2924, 0.9354, 0.8278], ["O", 0.2018, 0.4711, 0.9191], ["Nb", 0.0372, 0.8761, 0.6478], ["O", 0.6476, 0.476, 0.9152], ["Nb", 0.6242, 0.4207, 0.7013], ["O", 0.4919, 0.4787, 0.9618], ["O", 0.6723, 0.2998, 0.7246], ["Hf", 0.495, 0.035, 0.8792], ["N", 0.4782, 0.509, 0.6232], ["Hf", 0.5366, 0.6318, 0.7505], ["N", 0.605, 0.4549, 0.8344], ["N", 0.442, 0.8773, 0.8516], ["O", 0.4807, 0.1547, 0.9158], ["Hf", 0.2237, 0.0079, 0.7569], ["O", 0.5366, 0.7237, 0.79], ["O", 0.6345, 0.2024, 0.8597], ["Hf", 0.9859, 0.3707, 0.8434], ["Hf", 0.2954, 0.4818, 0.6496], ["Nb", 0.6928, 0.3373, 0.8307], ["N", 0.8928, 0.314, 0.9059], ["Nb", 0.8178, 0.6313, 0.9246], ["O", 0.8188, 0.1819, 0.6221], ["Nb", 0.0394, 0.4897, 0.9149], ["O", 0.9962, 0.9433, 0.8578], ["O", 0.1515, 0.693, 0.7197], ["N", 0.0042, 0.1122, 0.9124], ["N", 0.3353, 0.1517, 0.9601], ["O", 0.046, 0.2611, 0.7762], ["Hf", 0.8301, 0.1475, 0.7812], ["O", 0.5282, 0.0588, 0.6228], ["Nb", 0.8435, 0.1429, 0.9232], ["Nb", 0.4551, 0.8695, 0.7695], ["O", 0.3769, 0.9684, 0.7526], ["Nb", 0.5659, 0.591, 0.8194], ["O", 0.9668, 0.622, 0.9103], ["O", 0.3721, 0.8753, 0.9146], ["O", 0.6534, 0.3326, 0.7908], ["O", 0.8346, 0.6593, 0.9618], ["N", 0.3526, 0.801, 0.8043], ["Nb", 0.5325, 0.8596, 0.9351], ["O", 0.6364, 0.3235, 0.9626], ["N", 0.4899, 0.264, 0.6811], ["O", 0.3567, 0.6461, 0.9631], ["O", 0.7229, 0.0006, 0.8469], ["O", 0.8364, 0.2693, 0.8125], ["N", 0.173, 0.9996, 0.9162], ["O", 0.8431, 0.7981, 0.9093], ["O", 0.1668, 0.556, 0.6686], ["O", 0.9803, 0.5126, 0.6178], ["O", 0.2011, 0.0292, 0.6613], ["Nb", 0.3687, 0.5202, 0.9375], ["O", 0.3293, 0.0301, 0.8638], ["Nb", 0.1705, 0.1684, 0.9414], ["O", 0.6904, 0.1016, 0.6784], ["N", 0.6219, 0.9923, 0.7913], ["Nb", 0.509, 0.3098, 0.9361], ["O", 0.0329, 0.8704, 0.7432], ["O", 0.2979, 0.6479, 0.6211], ["N", 0.1589, 0.8269, 0.6219], ["O", 0.3141, 0.5076, 0.7605], ["O", 0.9959, 0.9703, 0.6211], ["Hf", 0.2617, 0.6606, 0.8431], ["Nb", 0.8103, 0.5131, 0.6479], ["O", 0.1158, 0.5274, 0.8736], ["Nb", 0.0102, 0.9586, 0.8962], ["N", 0.793, 0.3673, 0.6715], ["Nb", 0.5638, 0.8584, 0.8232], ["O", 0.1568, 0.7694, 0.8427], ["O", 0.4389, 0.1614, 0.8178], ["O", 0.7111, 0.7803, 0.83], ["N", 0.7349, 0.7469, 0.733], ["O", 0.196, 0.3279, 0.9632], ["N", 0.6585, 0.0042, 0.9113], ["N", 0.004, 0.6679, 0.6638], ["O", 0.3517, 0.3875, 0.811], ["Nb", 0.3062, 0.9727, 0.9385], ["O", 0.9941, 0.1901, 0.8471], ["Nb", 0.1353, 0.6548, 0.6364], ["Nb", 0.6128, 0.6568, 0.6445], ["O", 0.172, 0.3511, 0.6211], ["O", 0.4388, 0.6406, 0.8396], ["O", 0.9258, 0.856, 0.6798]]}, "definitions": "The barrier for holes is the channel's valence edge less the insulator's, and that for electrons is the insulator's conduction edge less the channel's. By our own rule, the glass's valence edge passes over one filled level for every 20 anions, which in oxides usually puts it 0.2 to 0.7 eV under the highest, and with nitrogen can put it further. Its conduction edge passes over up to as many empty levels that are spread over fewer than ten atoms.", "run_times": ["r²SCAN and HSE06 on the channel's crystal (4 atoms): 11 s on 16 vCPUs (Intel Xeon).", "melt, quench and vibrations of the glass with PET-MAD, 6 runs (99 atoms): 1,753 to 5,155 s each on 4 vCPUs (AMD EPYC).", "r²SCAN relaxation of the glass in the DFT code, 6 runs (99 atoms): 224 to 761 s each on 16 vCPUs (AMD EPYC).", "levels of the glass in the DFT code, once with HSE06 and twice with dielectric-dependent PBE0, 6 runs (99 atoms): 267 to 643 s each on 16 vCPUs (AMD EPYC, Intel Xeon).", "melt and quench of the insulator on the channel with PET-MAD, 10 runs (284 atoms): 908 to 1,603 s each on 16 vCPUs (AMD EPYC).", "r²SCAN relaxation of the stack in the DFT code, 10 runs (374 atoms): 528 to 2,348 s each on 16 vCPUs (Intel Xeon)."]}